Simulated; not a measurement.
{"formula": "BaSr2In2As4", "space_group": "C2/m", "property": "Bader charges", "method": {"name": "r²SCAN+rVV10, with Bader's analysis of the density", "program": "our DFT code", "known_error": "In our tests on over 100 crystals, our DFT code's and VASP's mean charges of an element differed by 0.01 e in the median, and by about 0.3 e at most, in perchlorates, where our DFT code's match a calculation with all the electrons."}, "notes": ["Sites are numbered by element in the order of the structure's list, and are given only where an element's atoms differ by 0.05 e or more.", "A Bader charge is not an oxidation state: in a salt it's usually smaller, and in an alloy it also counts how the atoms share the space.", "Our own script averages the atoms' charges, and gives any maximum of the density on a bond between two like atoms of a non-metal or metalloid to those atoms."], "caution": "The crystal's structure or ground state is in some doubt; see the notes after the results.", "values": {"mean_charges_e": {"Ba": 1.26, "Sr": 1.46, "In": 0.55, "As": -1.32}, "charges_of_unlike_sites_e": {"As1": -1.28, "As2": -1.36}, "mean_basin_volumes_Å3": {"Ba": 26.6, "Sr": 21.4, "In": 23.1, "As": 36.4}}, "structure": {"cell": {"a": 16.638, "b": 4.332, "c": 7.685, "beta": 109.43}, "sites": [["Ba", "2a", 0, 0, 0], ["Sr", "4i", 0.1253, 0, 0.545], ["In", "4i", 0.3298, 0, 0.011], ["As", "4i", 0.219, 0, 0.2204], ["As", "4i", 0.4734, 0, 0.2974]], "relaxed_in": "r²SCAN+rVV10", "starting_structure": "a calculated one from the Alexandria database"}, "ground_state": {"method": "r²SCAN+rVV10", "program": "our DFT code", "energy_above_hull_meV_per_atom": 90, "magnetic_order": "none"}, "notes_on_the_results": {"notes": ["The remaining notes are on the crystal's structure and ground state.", "In r²SCAN+rVV10, a gap as narrow as this crystal's is often half the real one, or less."]}, "run_times": {"this_property": ["Our DFT code, r²SCAN+rVV10 single point with Bader charges (9 atoms, 160 k-points): 29 s on 4 vCPUs (AMD EPYC)."]}}